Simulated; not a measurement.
{"film": "amorphous In–Zn oxide (In:Zn = 1:2)", "defect": "one H in an oxygen vacancy", "series": "Single H atoms in oxygen vacancies in amorphous In–Zn oxide (In:Zn = 1:2), from site to site", "method": "Plane-wave PAW DFT in our DFT code, at the one k-point (¼, ¼, ¼) and at the film's own fixed lattice. r²SCAN found the structures, with the middle of a smooth cutoff at 330 eV in the searches and then at 540 eV. HSE06, DD-PBE0 and HISS are single points at those structures, at 510 eV. DD-PBE0 has 1/ε∞ = 0.249 of exact exchange, by the film's calculated ε∞, and HISS is a double range-separated hybrid. An even number of electrons was relaxed without spin, and then tested for a lower magnetic state in r²SCAN, but in the hybrids only at saddles with a narrow gap. \"HSE06, relaxed\" is no single point, but has each structure converged again in HSE06. At each charge DFT relaxed starting structures about the site, and for a full shell that stayed there a learned potential proposed more. The lowest form at the site was taken, which needn't be the lowest in the cell. Where hops were searched, it then settled, step by step, into any lower minimum that it reaches with its electrons kept, either over less than 0.2 eV or, if that minimum is no hop away, by a way no higher than its lowest hop. Values are for the settled form unless they say otherwise. Only forms with the H on metal were searched, and a hydroxyl beside trapped electrons may lie lower. Further electrons count as the defect's if a metal within 4.2 Å of the H has a good share of them, so their trap may be a new bond beside it. Some starts at −1 moved metals or an O by 1 to 3 Å to make room for one, and how fast such a form arises is unknown. The learned potential followed up only the first round of those starts, and only where that gave a new or lower form. A formation energy has the Fermi level at the conduction edge, counts O from ½O₂ and H from ½H₂ at rest, and has Kumagai and Oba's correction for a charge's images. A level (q/q′) is the Fermi level at which those charges tie. Levels are counted from the same method's conduction edge in the perfect cell, with its atoms at rest, so a negative one is in the gap and a positive one in the band. That edge is at Γ, from a 2×2×2 mesh. Electrons that spread over more than a quarter of the atoms are the band's, and give no value. Atoms' shares and charges, lengths and harmonic wavenumbers are r²SCAN's. A free energy adds the ideal gas and three modes for each atom that comes or goes, and no other change in the film's vibrations or edges. To see whether the glass itself had relaxed, each full shell's form was undone, with any missing O put back in the best of up to 25 holes. A form one hop away wasn't, and may include such a gain. It's the end of one of the lowest few hops, and others may end lower. In, Ga and Zn count as bonded to O within 2.65, 2.35 and 2.5 Å, and to H within 2.45, 2.2 and 2.25. A bond to O is broken or made if it passes that by 0.15 Å on both sides. Coordinates are in Å from the O, the vacant site, the H or the middle of two H.", "film's_making": "The film is modelled by 7 cubic, periodic and stoichiometric cells of 156 atoms, with no surface and no hydrogen of their own. A learned potential cooled each from a melt, at 10 K/ps from 1,900 to 700 K, at no pressure. 1 more of this film's cells was dropped for beginning to crystallise. r²SCAN relaxed the cells to zero pressure, though a cube keeps a shear stress of about 1 GPa, and aged them: it put a vacancy (neutral, and +2) or a proton at each O, or a hydride beside each metal atom, relaxed, undid that and relaxed again, and kept any form that was over 0.04 eV lower with no O–O or metal–metal bond. A wider search can still find lower ones. A sputtered or ALD film isn't made so, and its structure may differ.", "known_errors": "At 34 sites r²SCAN's search was repeated with twice the effort and another seed. Of their 60 forms, 49 kept their energy within 0.05 eV. Seven came out lower, by up to 0.4 eV (about 30% of r²SCAN's gap), and four higher, by up to 0.75. Forms in five compositions were relaxed again in cells eight times as large, in r²SCAN at the lower cutoff and with no new search. Some bare vacancies then gave their electrons to the band, and fell by 0.4 to 1.5 eV (30% of r²SCAN's gap or more), so the small cell can hold forms that a film wouldn't. They were all three neutral ones whose filled level lay within 0.3 eV of the conduction edge, three of 13 from there to 0.7, and seven of nine at +1 within 0.6, but none of 13 deeper forms. With electrons kept at the defect, 39 levels moved by 0.05 eV (root mean square; 4% of that gap), and 81 formation energies by 0.06, but 20 others, in which more than five atoms move over 0.5 Å, by 0.18 (15%). At the same structures, 16 r²SCAN levels differed in VASP by 0.04 eV, and 40 formation energies by 0.07 (root mean squares; 3 and 5% of the gap). From each method's conduction edge, 29 levels lay on average 0.57 eV higher in r²SCAN than in the RPA with G₀W₀'s edge, and 0.40 higher in HSE06 (19 and 14% of G₀W₀'s gap). DD-PBE0's and HISS's differed from the RPA's by 2 and 5% of it (root mean squares), though their gaps are 17% wider. Those tests were made before starts that rearrange the film were added at −1. With about twice the starts, that form's energy then stayed within 0.05 eV at 11 of 16 sites, fell at two, by up to 0.7 eV (about half of r²SCAN's gap), and rose at three, by up to 0.5. In cells eight times as large, 20 forms with two electrons trapped beside one H were relaxed again too. Five of the nine whose filled level lay over r²SCAN's conduction edge or within 0.3 eV of it gave them to the band, but none of 11 deeper ones. With their electrons kept, their levels moved by 0.05 eV (root mean square; 3% of r²SCAN's gap). ", "lab_check": "We found no measured thermodynamic level or formation energy of this defect in an amorphous film, so those and their trends with composition are unchecked. In crystalline ZnO, r²SCAN makes H on an O site a shallow donor, as is observed. Five of hydrogen's harmonic wavenumbers in crystalline ZnO and In₂O₃ were 5.3% from measured ones in r²SCAN (root mean square, with the stretches' anharmonicity taken out), which just misses our bar of 5%. This defect's two were 8% low and 5% high. HSE06's gap of amorphous InGaZnO₄ is 21% under measured ones, and DD-PBE0's and HISS's are 8 to 9% over.", "cell": {"atoms": "In24 Zn48 O84", "side_Å": 12.44, "film's_density_g/cm³": 6.17}, "site": "cell 7, site 108 (Zn4), an O that was chosen at random, apart from its cell's others", "that_O_in_the_perfect_film": {"its_metals_(and_how_many_O_each_has)": "Zn at 1.93 Å (4 O), Zn at 1.99 Å (4 O), Zn at 2.02 Å (4 O), Zn at 2.03 Å (4 O)", "Bader_charge_e": -1.27, "electron's_potential_energy_over_the_mean_at_O_eV": -0.32, "atoms_within_3.5_Å_xyz": "O 0.00 0.00 0.00; Zn -0.08 -0.36 -1.89; Zn -0.49 -1.30 1.43; Zn 1.80 0.76 0.50; Zn -1.65 0.92 0.74; O -2.37 -0.78 1.52; O 1.58 1.31 2.37; O 3.09 -0.69 0.16; O -2.52 1.88 -0.64; O 0.51 -2.20 -2.31; O 1.93 2.59 -0.18; Zn -0.19 -3.14 -0.80; Zn -0.07 0.93 3.22; O 0.69 0.90 -3.26; O 0.19 -1.17 3.26; O -0.34 -3.25 1.18"}, "cell's_gap_eV": {"r²SCAN": 0.93, "HSE06": 2.03, "DD-PBE0": 2.71, "HISS": 2.93, "HSE06, relaxed": 2.07}, "calculated_static_permittivity_in_the_correction": 14.1, "charges": [{"charge": "+1", "starting_structures": "28", "hydrogen_is": "H on metal", "hydrogen": [{"nearest_O_Å": 2.869, "its_metals": "Zn at 1.67 Å (3 O), Zn at 1.83 Å (3 O)", "Bader_charge_e": -0.44}], "from_the_chosen_site_Å": 0.4, "film's_change": {"furthest_move": "Zn by 1.54 Å", "move_over_0.5_Å": "2 Zn and 1 O", "bonds_broken": "2 Zn–O", "bonds_made": "2 Zn–O"}, "atoms_within_3.5_Å_xyz": "H 0.00 0.00 0.00; Zn 0.11 -0.53 -1.58; Zn -1.46 0.56 0.95; Zn 2.29 0.73 1.09; O -2.31 1.67 -0.34; O -2.27 -0.97 1.80; O 0.89 0.74 -2.91; O 0.74 -2.36 -1.93; O 2.16 2.40 0.18; O -1.53 -0.70 -2.78; Zn 0.01 -3.23 -0.38; Zn -1.81 1.34 -2.39; O 3.26 -0.78 0.48; Zn -0.08 0.62 3.36; O -1.35 1.84 2.59; In 1.50 2.58 -1.78", "H's_wavenumbers_cm⁻¹": [1372, 807, 563], "formation_energy_eV": {"r²SCAN": 2.49, "HSE06": 2.58, "DD-PBE0": 2.88, "HISS": 3.15, "HSE06, relaxed": 2.6}, "of_which_the_images'_correction_in_r²SCAN_eV": 0.09, "a_lower_form_one_hop_away": {"hop": "from H on metal to a hydroxyl", "barrier_in_r²SCAN_eV": 0.98, "formation_energy_eV": {"r²SCAN": 2.22, "HSE06": 2.27, "DD-PBE0": 2.57, "HISS": 3.1}}, "to_add_for_a_free_energy_eV": {"for its O, against 0.2 bar of O₂": {"100 °C": -0.39}, "for its H, against 0.05 bar of H₂": {"100 °C": 0.28}, "note": "Those two gases can't be in equilibrium together. In H₂, water sets a far lower potential for O, which wasn't calculated."}}, {"charge": "0", "starting_structures": "3, of which 3 gave electrons to the conduction band", "no_form": "r²SCAN found none here, and the hybrids weren't tried."}, {"charge": "−1", "starting_structures": "68, of which 41 gave electrons to the conduction band, 17 were passed over, as undoing such a form left the glass itself lower, 3 trapped their charge elsewhere in the film and 3 went to another place or bonding", "hydrogen_is": "H on metal", "hydrogen": [{"nearest_O_Å": 2.416, "its_metals": "Zn at 1.60 Å (3 O), Zn at 1.73 Å (3 O), Zn at 2.19 Å (3 O)", "Bader_charge_e": -0.44}], "trapped_electrons": {"of_the_highest_filled_level": "Zn with 3 O has 16% (and gains 0.54 e), Zn with 3 O has 14% (and gains 0.37 e), Zn with 3 O has 7% (and gains 0.22 e)", "closest_of_those_metals": "Zn–Zn at 2.45 Å, against 2.60 in the perfect film"}, "from_the_chosen_site_Å": 1.85, "film's_change": {"furthest_move": "O by 0.61 Å", "move_over_0.5_Å": "1 O, 1 Zn and 1 In", "bonds_broken": "1 In–O and 2 Zn–O", "bonds_made": "1 In–O and 1 Zn–O"}, "atoms_within_3.5_Å_xyz": "H 0.00 0.00 0.00; Zn 1.00 -0.73 -1.00; Zn -0.73 1.30 -0.89; Zn -0.22 0.59 2.09; O -1.35 1.74 1.01; O -0.46 -1.25 -2.28; Zn -1.79 -2.05 -1.05; O 1.97 0.52 -2.14; O 0.52 2.76 -1.03; Zn 0.98 -1.47 2.63; O -0.95 -3.03 0.34; O -1.01 -1.07 2.85; O -2.61 1.22 -1.50; O 1.75 -2.53 -1.06; Zn 2.78 0.23 1.88; O -3.23 -1.01 -0.04", "H's_wavenumbers_cm⁻¹": [1695, 1053, 461], "trapped_electrons'_Kohn–Sham_level_eV": {"r²SCAN": 0.14, "HSE06": -0.38, "DD-PBE0": -1.02, "HISS": -0.82, "HSE06, relaxed": -0.44}, "formation_energy_eV": {"r²SCAN": 5.27, "HSE06": 4.92, "DD-PBE0": 4.64, "HISS": 4.9, "HSE06, relaxed": 4.88}, "of_which_the_images'_correction_in_r²SCAN_eV": 0.08, "to_add_for_a_free_energy_eV": {"for its O, against 0.2 bar of O₂": {"100 °C": -0.39}, "for its H, against 0.05 bar of H₂": {"100 °C": 0.31}, "note": "Those two gases can't be in equilibrium together. In H₂, water sets a far lower potential for O, which wasn't calculated."}}], "level_(+1/−1)_from_the_conduction_edge_eV": {"r²SCAN": 1.39, "HSE06": 1.17, "DD-PBE0": 0.88, "HISS": 0.87, "HSE06, relaxed": 1.14}, "that_level_with_the_lower_forms_one_hop_away_eV": {"r²SCAN": 1.52, "HSE06": 1.32, "DD-PBE0": 1.03, "HISS": 0.9}, "stable_charge_at_the_conduction_edge,_before_any_hop": {"r²SCAN": "+1", "HSE06": "+1", "DD-PBE0": "+1", "HISS": "+1", "HSE06, relaxed": "+1"}, "those_methods_agree_on_it": true, "notes": ["At charge −1, in r²SCAN, the highest filled level lies over the conduction edge or within 0.3 eV of it, so in a larger cell the band may take its electrons.", "At charge −1, a start whose charge was trapped further off, and so doesn't count as this defect's, lay 0.2 eV lower in the search.", "At charge −1, a start in which the vacancy or its H went to another place or bonding lay 0.1 eV lower in the search."], "note_on_the_runs": "A run of rough relaxations has up to four, with the time of all and the steps of the longest.", "run_times": ["rough r²SCAN relaxations of a search, in our DFT code, 14 runs (156 atoms): 36 to 423 s each on 8 vCPUs (AMD EPYC).", "relaxations with a learned potential, and not DFT, 2 runs (156 atoms): 3 to 6 s each on one shared H100.", "rough r²SCAN relaxations of a search, in our DFT code, 46 runs (156 atoms): 86 to 2,379 s each on 4 vCPUs (AMD EPYC, Intel Xeon).", "r²SCAN relaxation and single point, in our DFT code, 3 runs (156 atoms): 134 to 163 s each on 8 vCPUs (AMD EPYC).", "single points in HSE06, DD-PBE0, HISS, with the search for lower states, in our DFT code, 2 runs (156 atoms): 33 to 34 s each on one H200.", "HSE06 relaxation and single point, in our DFT code, 2 runs (156 atoms): 19 s each on one H200.", "r²SCAN force constants by finite differences, in our DFT code, 3 runs (156 atoms): 124 to 306 s each on 8 vCPUs (AMD EPYC, Intel Xeon).", "single points in HSE06, DD-PBE0, HISS, with the search for lower states, in our DFT code (156 atoms): 51 s on one H100.", "HSE06 relaxation and single point, in our DFT code (156 atoms): 26 s on one H100.", "the molecule O₂ in each method, in our DFT code (2 atoms): 65 s on one H200.", "the molecule H₂ in each method, in our DFT code (2 atoms): 80 s on one H200.", "rough r²SCAN relaxations of a search, in our DFT code (156 atoms): 7 s on one H200.", "r²SCAN relaxation and single point, in our DFT code (156 atoms): 11 s on one H200.", "single points in r²SCAN, HSE06, DD-PBE0, HISS, with the search for lower states, in our DFT code (156 atoms): 95 s on one H200.", "single points in HSE06, with the search for lower states, in our DFT code (156 atoms): 31 s on one H200."]}